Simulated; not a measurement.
{"formula": "NdPdZn", "space_group": "P-62m", "property": "Bader charges", "method": {"name": "r²SCAN, with Bader's analysis of the density", "program": "our DFT code", "known_error": "In our tests on ten compounds of lanthanides with 4f in the core, our DFT code's charge on the lanthanide was 0.03 to 0.08 e higher than VASP's, and no other element's differed by more."}, "notes": ["Sites are numbered by element in the order of the structure's list, and are given only where an element's atoms differ by 0.05 e or more.", "A Bader charge is not an oxidation state: in a salt it's usually smaller, and in an alloy it also counts how the atoms share the space.", "Our own script averages the atoms' charges, and gives any maximum of the density on a bond between two like atoms of a non-metal or metalloid to those atoms.", "Electrons between the atoms, as in an electride, count as an atom's unless the density has a maximum there.", "The remaining notes are on the crystal's structure and ground state.", "A real form can lie above another if it is made at high pressure or temperature. DFT can also misrank two forms, as r²SCAN puts rutile above anatase, and hcp Co above bcc.", "Nd is calculated as trivalent, with its 4f electrons held in the core, so their moment and levels are left out. Its PAW file is pslibrary's, regenerated with an added f projector that was set by agreement with VASP."], "caution": "The crystal's structure or ground state is in some doubt; see the notes after the results.", "structure": {"cell": {"a": 7.394, "c": 3.961}, "sites": [["Nd", "3f", 0.4094, 0, 0], ["Pd", "1a", 0, 0, 0], ["Pd", "2d", "1/3", "2/3", 0.5], ["Zn", "3g", 0.76, 0, 0.5]], "relaxed_in": "r²SCAN", "starting_structure": "a calculated one from the Materials Project"}, "values": {"mean_charges_e": {"Nd": 1.46, "Pd": -1.27, "Zn": -0.18}, "charges_of_unlike_sites_e": {"Pd1": -1.09, "Pd2": -1.37}, "mean_basin_volumes_Å3": {"Nd": 20.2, "Pd": 24.1, "Zn": 18.3}}, "ground_state": {"method": "r²SCAN", "program": "our DFT code", "energy_above_hull_meV_per_atom": 12, "magnetic_order_without_4f_moments": "none"}, "notes_on_the_results": {"notes": ["The remaining notes are on the crystal's structure and ground state.", "The crystal lies 12 meV per atom above another structure of this formula, one built by analogy with a form of CePdZn, in space group Pnma."]}, "run_times": {"this_property": ["Our DFT code, r²SCAN single point with Bader charges (9 atoms, 637 k-points): 41 s on 4 vCPUs (AMD EPYC)."]}}